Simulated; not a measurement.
{"formula": "InP", "space_group": "F-43m", "property": "a dopant's or impurity's charge states, levels and formation energy", "of": {"defect": "interstitial Cu"}, "series": ["Guests between the atoms in InP (F-43m)", "Cu between the atoms in different crystals"], "results": {"r²SCAN+rVV10": {"method": {"name": "r²SCAN+rVV10 supercell at one k-point, searched from several starting structures in PBEsol, corrected for its size, and set against HSE06's band edges, with the energies of the states that are stable or nearly so from a larger supercell of 128 atoms at four k-points", "program": "VASP 6.6.1 for the supercells and the alignment of the band edges, and our DFT code for the host's permittivities, gap in HSE06 and competing phases, with our own scripts for the search, the relaxations and the size correction", "known_error": "As it's run here, against 10 measured levels of interstitials (all in Si or Ge), this method was 0.08 eV off on average, or 7% of the gap (18% at worst), where guessing mid-gap is 27% off. Any that it didn't find in the gap (2) count as at its edge. That passed our mark. The tests of the method as it's run here weren't blind: the calculation, and our rules for which values count, were refined after results on those cases had been seen, though nothing was fitted to them. Formation energies were checked only for 8 interstitial 3d metals in Si, and were 0.43 eV (16%) from measured ones on average, and mostly too low.", "formation_energies": "They are VASP's, all lowered by 0.01 eV, which is our DFT code's difference from it on single points at a charge of +1, each with its own elements. That is because VASP's PAW files here are lighter."}, "values": {"host_band_gap_in_HSE06_eV": 1.42, "stable_charges": [1, 0], "transition_levels": [{"charges": "+1/0", "rests_on": "a hydrogen-like model with r²SCAN's band mass", "above_valence_band_eV": 1.41, "below_conduction_band_eV": 0.01, "kind": "shallow donor"}], "formation_energy_with_fermi_level_at_valence_band_top_eV": {"+1": 0.32, "0": 1.73}, "formation_energy_with_fermi_level_in_mid_gap_eV": 1.03, "growth_for_these_energies": {"favours_the_defect": "most", "chemical_potentials_from_elements_at_0_K_eV": {"Cu": 0.0}, "in_equilibrium_with": ["elemental Cu"]}}, "bader_charges": {"method": "Bader's partition of r²SCAN+rVV10's density in our DFT code, on VASP's structures and spins, in units of e. They are usually much smaller than formal charges.", "by_the_cell's_charge": {"+1": {"guest": 0.28, "nearest_neighbours": [{"element": "In", "count": 3, "mean_charge": 0.97, "in_the_perfect_crystal": 0.97}, {"element": "P", "count": 3, "mean_charge": -0.99, "in_the_perfect_crystal": -0.97}]}}}, "second_code": {"method": "Our DFT code repeated the stable states in r²SCAN+rVV10 as single points on VASP's structures and spins, with its own PAW files and its own energies of the elements. It then searched each for a lower electronic state, with the spin free and the atoms held. The structures, the band edges, any change in a larger supercell and any hydrogen-like estimate are taken from the first calculation, so those aren't checked.", "formation_energy_from_the_elements_in_mid_gap": {"VASP_eV": 1.03, "dft_eV": 1.03, "difference_as_percent": -0.6}, "search_by_charge": {"+1": "It found no state more than 0.05 eV lower."}}}, "HSE06": {"method": {"name": "HSE06 supercell at one k-point, with the atoms relaxed from where r²SCAN+rVV10 left them after a search in PBEsol, and also from where the other hybrid did, and corrected for its size, with r²SCAN+rVV10's changes of energy in a larger supercell of 128 atoms at four k-points", "program": "Our DFT code, after the semilocal runs in VASP 6.6.1, with our own scripts for the search, the relaxations and the size correction", "known_error": "As it's run here, against 9 measured levels of interstitials (all in Si or Ge), this method was 0.13 eV off on average, or 12% of the gap (28% at worst), where guessing mid-gap is 26% off. Any that it didn't find in the gap (2) count as at its edge. That missed our pass mark, since it lacked over a fifth of the levels. It gave no value for 1 more. The tests of the method as it's run here weren't blind: the calculation, and our rules for which values count, were refined after results on those cases had been seen, though nothing was fitted to them."}, "values": {"host_band_gap_eV": 1.41, "stable_charges": [1, 0], "transition_levels": [{"charges": "+1/0", "rests_on": "a hydrogen-like model with r²SCAN's band mass", "above_valence_band_eV": 1.41, "below_conduction_band_eV": 0.0, "kind": "shallow donor"}]}}, "DD-RSH-CAM": {"method": {"name": "DD-RSH-CAM supercell at one k-point, with the atoms relaxed from where r²SCAN+rVV10 left them after a search in PBEsol, and also from where the other hybrid did, and corrected for its size, with r²SCAN+rVV10's changes of energy in a larger supercell of 128 atoms at four k-points", "program": "Our DFT code, after the semilocal runs in VASP 6.6.1, with our own scripts for the search, the relaxations and the size correction", "known_error": "As it's run here, against 9 measured levels of interstitials (all in Si or Ge), this method was 0.23 eV off on average, or 20% of the gap (54% at worst), and mostly too high, where guessing mid-gap is 26% off. Any that it didn't find in the gap (2) count as at its edge. That missed our pass mark, since it lacked over a fifth of the levels. It gave no value for 1 more. The tests of the method as it's run here weren't blind: the calculation, and our rules for which values count, were refined after results on those cases had been seen, though nothing was fitted to them."}, "values": {"host_band_gap_eV": 1.45, "stable_charges": [1, 0], "transition_levels": [{"charges": "+1/0", "rests_on": "a hydrogen-like model with r²SCAN's band mass", "above_valence_band_eV": 1.45, "below_conduction_band_eV": 0.0, "kind": "shallow donor"}]}}}, "agreement": "The functionals r²SCAN+rVV10, HSE06 and DD-RSH-CAM agree that this defect can turn positive (a donor level), and that it is stable at a charge of +1 and 0. A level counts here however deep it is, and needn't dope the crystal. The one level that can be compared is (+1/0): r²SCAN+rVV10, HSE06 and DD-RSH-CAM make it shallow by the same hydrogen-like model, and differ by 1% of the gap. These results aren't independent: the hybrids start from r²SCAN+rVV10's structures and spins, or from each other's, and try no other charge, and r²SCAN+rVV10 takes HSE06's band edges.", "formation_energy_from_the_elements_in_mid_gap": {"about": "The guest comes from its element at 0 K, and any atom that it replaces returns to its own, so no compound limits their chemical potentials. The Fermi level is in the middle of HSE06's gap, and each method has its own lowest charge there. The elements have r²SCAN's structures and magnetic orders in each method, but for weak moments and moves worth under 0.05 eV, and any change that r²SCAN found in a larger supercell is added in each. Unless it's noted otherwise, the r²SCAN and rev-vdW-DF2 values are VASP's, shifted by our DFT code's difference from it on single points in r²SCAN. The HSE06 value comes from the same code and supercells as its levels, with no dispersion forces. The rev-vdW-DF2 value comes from single points in VASP on r²SCAN's structures and spins, at each charge within 0.5 eV of the lowest in r²SCAN. HSE06's and rev-vdW-DF2's formation energies haven't been checked against measurements.", "r²SCAN+rVV10": {"program": "VASP, shifted towards our DFT code", "charge": 1, "energy_eV": 1.03}, "HSE06": {"program": "our DFT code", "charge": 1, "energy_eV": 0.82, "by_charge_with_fermi_level_at_valence_band_top_eV": {"+1": 0.12}}, "rev-vdW-DF2": {"program": "VASP, shifted towards our DFT code", "charge": 1, "energy_eV": 1.06}, "agreement": {"on_the_sign": "they agree", "spread_eV": 0.24, "spread_as_percent_of_the_mean_size": 25}}, "explaining_quantities": {"about": "These are for the first supercell, and the charges that came out stable, except those whose energy is only an estimate. Each functional relaxes from the last one's structure, and stops once it's predicted to gain under 8 meV more (16 in r²SCAN, after its first step), so distances may be a few hundredths of an Å off its own minimum, or still the last one's. One k-point can split bonds that should be equal, by as much as 6% for a soft centre in a narrow gap, and so a splitting of that size doesn't show a real distortion. A guest's move off its site may be false too. Orbitals are Kohn–Sham ones at the supercell's one k-point, which misses the band edges, and count from that functional's own valence-band top with no correction for the cell's charge, so they aren't transition levels. The nearest atoms needn't all be bonded.", "host_band_edges_on_r²SCAN+rVV10's_structure_with_the_mean_potentials_aligned": {"r²SCAN+rVV10": {"valence_band_top_eV": 0.0, "conduction_band_bottom_eV": 1.06}, "HSE06": {"valence_band_top_eV": -0.24, "conduction_band_bottom_eV": 1.18}}, "host_static_permittivity_in_r²SCAN_principal_values": [12.5, 12.5, 12.5], "r²SCAN+rVV10": {"moments_and_shares": "within VASP's atomic spheres", "by_charge": {"+1": {"no_atom_moved_in_this_functional": true, "nearest_atoms_Å": {"P": [2.36, 2.37, 2.37], "In": [2.76, 2.76, 2.76]}, "largest_move_of_a_host_atom_Å": 0.15, "the_cell's_moment_μB": 0, "highest_filled_orbital": {"eV": -0.1, "percent_on_the_guest": 4}, "lowest_empty_orbital": {"eV": 1.87, "percent_on_the_guest": 16}}}}, "HSE06": {"moments_and_shares": "Hirshfeld's and Voronoi's, in our DFT code", "by_charge": {"+1": {"nearest_atoms_Å": {"P": [2.38, 2.38, 2.39], "In": [2.76, 2.76, 2.76]}, "largest_move_of_a_host_atom_Å": 0.15, "the_cell's_moment_μB": 0, "highest_filled_orbital": {"eV": -0.16, "percent_on_the_guest": 1}, "lowest_empty_orbital": {"eV": 2.37, "percent_on_the_guest": 13}}}}, "DD-RSH-CAM": {"moments_and_shares": "Hirshfeld's and Voronoi's, in our DFT code", "by_charge": {"+1": {"nearest_atoms_Å": {"P": [2.52, 2.53, 2.54, 2.61], "In": [2.94, 2.94, 2.94, 3.09, 3.09, 3.09]}, "largest_move_of_a_host_atom_Å": 0.08, "the_cell's_moment_μB": 0, "highest_filled_orbital": {"eV": -0.16, "percent_on_the_guest": 1}, "lowest_empty_orbital": {"eV": 2.4, "percent_on_the_guest": 14}}}}}, "structure": {"host": {"relaxed_in": "r²SCAN+rVV10", "relaxed_by": "our DFT code", "cell": {"a": 5.886}, "sites": [["In", "4a", 0, 0, 0], ["P", "4c", 0.25, 0.25, 0.25]], "starting_structure": "a measured one from the Crystallography Open Database"}, "defect_in_r²SCAN+rVV10": {"supercell_vectors_Å": [[-8.829, 0.0, 8.829], [0.0, 8.829, 8.829], [-8.829, 8.829, 0.0]], "the_16_nearest_atoms_from_the_guest_by_charge_Å": {"+1": [["P", 1.06, -1.07, 1.82], ["P", 1.07, 1.82, -1.07], ["P", -1.83, -1.07, -1.06], ["In", 2.7, 0.41, 0.41], ["In", -0.41, 0.41, -2.7], ["In", -0.42, -2.7, 0.41], ["P", -1.87, 1.86, 1.87], ["In", -0.4, 3.34, 0.4], ["In", -0.4, 0.4, 3.35], ["In", -3.36, 0.4, 0.4], ["P", 4.06, -1.1, -1.09], ["P", 1.08, -1.1, -4.06], ["P", 1.09, -4.07, -1.09], ["In", 2.52, -2.53, -2.52], ["P", 4.03, 1.91, 1.92], ["P", -1.92, 1.91, -4.04]]}}}, "notes": {"on all the methods": ["Charges from +3 to −1 were calculated, in a supercell of 54 atoms whose images lie 12.5 Å apart. There, at one mean-value k-point, away from Γ, VASP relaxed 29 defect structures with PBEsol, and then, with r²SCAN+rVV10, the best at each charge that the defect held. A relaxation stops, often at its first step in the second functional, once it is predicted to gain under 4 meV more in the first or 8 meV in the second (16 after its first step), and that gain is counted. One that runs out of steps may have up to 50 meV left. The size correction (after Kumagai and Oba) uses a static permittivity of 12.5. Of the structures in PBEsol, 12 began from random places, at a charge of +1. Where PBEsol left other forms near the best there, the lowest few were relaxed in r²SCAN+rVV10 too. Last, three in PBEsol began from the best structure of a nearby charge. That stage found no clearly lower state that is counted.", "Only its likeliest places and some random ones were calculated, so a lower one may have been missed.", "A guest that takes a host atom's site, and leaves that atom between the others, can count as this defect too, but the search often misses such forms. The values aren't compared with those of the two as separate defects, which may cost less.", "Only the nearest neighbours are listed, so longer bonds may be left out.", "Every value leaves out spin–orbit coupling, which in r²SCAN+rVV10 narrows the host's gap by 0.03 eV (3%).", "The host was relaxed with its symmetry kept. On a coarser k-mesh that both codes took, VASP's gap with the supercell's PAW files differs from our DFT code's in HSE06 by −0.004 eV (−0.2%), and in DD-RSH-CAM by −0.016 eV (−1.1%).", "DD-RSH-CAM's share of exact exchange comes from the electronic permittivity in r²SCAN, and wasn't made self-consistent. Fitted to the screening in the random-phase approximation on r²SCAN's bands, its inverse range is 1.20 Å⁻¹.", "The search can still miss a lower structure. In 91 settled defects of a random sample, twelve further random starting structures at each charge that they held lowered the least energy at some Fermi level by over 0.1 eV in 11, in r²SCAN's first supercell. The median of those falls was 0.4 eV (17% of the gap), and the largest 1.9 eV. Counting unstable charges too, 27 of 424 states fell by over 0.1 eV. This record's values include no such further random structures.", "To scale any error here, 0.1 eV is 7.1% of this crystal's gap in HSE06. The tests and other runs of ours that the methods' notes cite mostly used earlier builds of the programs."], "on r²SCAN+rVV10": ["Aligned by the mean electrostatic potential, HSE06's valence-band top lies 0.24 eV below r²SCAN+rVV10's, and its conduction-band bottom 0.12 eV above r²SCAN+rVV10's, whose gap is 1.06 eV with the supercell's settings. Unless it is said below, a deep level stays put while those edges move, so its depth changes by that edge's shift.", "With r²SCAN+rVV10, VASP also relaxed the states that are stable or nearly so in a larger supercell, of 128 atoms whose images lie 16.6 Å apart, and corrected them likewise. That changed their energies by +0.02 eV at +1. In that cell they and the perfect crystal were last relaxed with four k-points in place of one, which by itself changed their energies by up to 0.01 eV. The results include those changes, while the structures are the first cell's. Any other charge takes the change of the nearest one that was repeated. Counting from the valence-band top, the first cell alone gave (+1/0) shallow, under 0.01 eV from the conduction-band bottom by a hydrogen-like model.", "The level (+1/0) is shallow: no deeper state of its electron was found by a search that began in PBEsol, and a hydrogen-like model with a calculated band mass of 0.097 free-electron masses binds it by under 0.01 eV.", "At a charge of +1, it has 3 P at 2.37 Å and 3 In at 2.76 Å.", "Where Cu has a partly filled d or f shell, its levels are less sure, since r²SCAN misplaces such a shell.", "With the Fermi level at the valence-band top, the formation energy is 4.43 eV at a charge of −1. By these runs that charge is never stable, and in a larger cell the defect may not keep it.", "The chemical potentials rest on energies at 0 K in r²SCAN+rVV10, by our DFT code, of the elements, the host and any competing phases, each relaxed within its symmetry and searched for lower magnetic states in small cells. Those phases were picked from lists of known and predicted crystals by earlier calculations and learned potentials' estimates, so one may have been missed. Unmeasured cells that seem to be only the host with a little of the guest weren't counted."], "on HSE06": ["Our DFT code then relaxed the perfect cell and four of the defect's structures in HSE06, on the same lattice but without dispersion forces. The perfect cell's atoms hardly moved. The valence-band top is the perfect cell's highest level, moved by HSE06's step from its k-point to the true top, and the gap of 1.4 eV is HSE06's by our DFT code.", "At each structure's end our DFT code searched for a lower electronic state, with the net spin free. The atoms were held in that search, so it can miss a state that is lower only once they have moved. For the states that count it found none more than 0.03 eV lower.", "At a charge of +1 the defect was also relaxed from the structure and spin that it has in DD-RSH-CAM, which gave no clearly lower state that it holds tightly.", "With r²SCAN+rVV10, VASP also relaxed the states that are stable or nearly so in a larger supercell, of 128 atoms whose images lie 16.6 Å apart, and corrected them likewise. That changed their energies by +0.02 eV at +1. In that cell they and the perfect crystal were last relaxed with four k-points in place of one, which by itself changed their energies by up to 0.01 eV. HSE06 wasn't run in that cell, and its energies at those charges are given the same changes. Any other charge takes the change of the nearest one that was repeated.", "As the Fermi level rises through the gap, the defect's charge goes from +1 to 0. (+1/0) is shallow: no deeper state of its electron was found, and a hydrogen-like model with a calculated band mass of 0.097 free-electron masses binds it by under 0.01 eV. No negative state was found to be stable in the gap.", "Counting from the valence-band top, the study from r²SCAN+rVV10's energies, in the same gap, has (+1/0) shallow, under 0.01 eV from the conduction-band bottom by a hydrogen-like model.", "At a charge of +1, it has 3 P at 2.38 Å and 3 In at 2.76 Å.", "The defect's own relaxation in HSE06 gained 0.02 eV at +1, 0.01 eV at 0 and 0.03 eV at −1.", "Where Cu has a partly filled d or f shell, its levels are less sure, since its starting structures and spins come from semilocal functionals, and a hybrid too can misplace such a shell.", "A shallow level's depth isn't the hybrid's own, since the model takes the mass and permittivity that the study in r²SCAN used."], "on DD-RSH-CAM": ["Our DFT code then relaxed the perfect cell and four of the defect's structures in DD-RSH-CAM, on the same lattice but without dispersion forces. The perfect cell's atoms hardly moved. The valence-band top is the perfect cell's highest level, moved by DD-RSH-CAM's step from its k-point to the true top, and the gap of 1.5 eV is DD-RSH-CAM's by our DFT code. DD-RSH-CAM's share of exact exchange falls from 100% at short range to 10% at long range, which is the inverse of the crystal's electronic permittivity, and is half way between at 0.4 Å.", "At each structure's end our DFT code searched for a lower electronic state, with the net spin free. The atoms were held in that search, so it can miss a state that is lower only once they have moved. For the states that count it found none more than 0.03 eV lower.", "At a charge of +1 the defect was also relaxed from the structure and spin that it has in HSE06, which gave no clearly lower state that it holds tightly.", "With r²SCAN+rVV10, VASP also relaxed the states that are stable or nearly so in a larger supercell, of 128 atoms whose images lie 16.6 Å apart, and corrected them likewise. That changed their energies by +0.02 eV at +1. In that cell they and the perfect crystal were last relaxed with four k-points in place of one, which by itself changed their energies by up to 0.01 eV. DD-RSH-CAM wasn't run in that cell, and its energies at those charges are given the same changes. Any other charge takes the change of the nearest one that was repeated.", "As the Fermi level rises through the gap, the defect's charge goes from +1 to 0. (+1/0) is shallow: no deeper state of its electron was found, and a hydrogen-like model with a calculated band mass of 0.097 free-electron masses binds it by under 0.01 eV. No negative state was found to be stable in the gap.", "Counting from the valence-band top, the study from r²SCAN+rVV10's energies, in HSE06's gap of 1.4 eV, has (+1/0) shallow, under 0.01 eV from the conduction-band bottom by a hydrogen-like model.", "At a charge of +1, it has 4 P at 2.52 to 2.61 Å and 3 In at 2.94 Å.", "The defect's own relaxation in DD-RSH-CAM gained 0.13 eV at +1, 0.03 eV at 0 and 0.06 eV at −1.", "Where Cu has a partly filled d or f shell, its levels are less sure, since its starting structures and spins come from semilocal functionals, and a hybrid too can misplace such a shell.", "A shallow level's depth isn't the hybrid's own, since the model takes the mass and permittivity that the study in r²SCAN used."]}, "run_times": ["HSE06 single point, with a search for lower states, in our DFT code (54 atoms): 14 s on one H200.", "HSE06 relaxation, with a search for lower states, in our DFT code, 5 runs (54 to 55 atoms): 17 to 25 s each on one H200.", "HSE06 band edges of the host in our DFT code (2 atoms): 5 s on 16 vCPUs (AMD EPYC).", "DD-RSH-CAM single point, with a search for lower states, in our DFT code (54 atoms): 24 s on one H200.", "DD-RSH-CAM relaxation, with a search for lower states, in our DFT code, 5 runs (54 to 55 atoms): 15 to 32 s each on one H200.", "DD-RSH-CAM band edges of the host in our DFT code (2 atoms): 7 s on 16 vCPUs (AMD EPYC).", "HSE06 single point of a reference in our DFT code (1 atoms): 14 s on 8 vCPUs (AMD EPYC).", "r²SCAN+rVV10 single point, with a search for lower states, in our DFT code, 2 runs (54 to 55 atoms): 26 to 53 s each on 8 vCPUs (AMD EPYC).", "r²SCAN+rVV10 single point of a reference in our DFT code (1 atoms): 3 s on 8 vCPUs (AMD EPYC)."]}